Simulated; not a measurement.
{"formula": "TmYAg2Te4", "space_group": "Cmm2", "property": "effective masses", "method": {"name": "r²SCAN+rVV10 without spin–orbit coupling or phonons, as the bare bands' conductivity masses, averaged over each edge's carriers at 300 K", "program": "Our DFT code and BoltzTraP2 26.3.1", "known_error": "We have no test with 4f electrons in the core, and in our tests against HSE06 with spin–orbit coupling, r²SCAN's mean masses were 8% off for the electrons of 12 semiconductors and 13% off for the holes of nine, which were mostly too light."}, "notes": ["A carrier's mass is the harmonic mean over directions.", "The distance to the next band is the least at one k-point, among the states within 0.1 eV of the edge.", "Spin–orbit coupling on its heavy atoms can change the masses markedly.", "Real 4f levels, which are left out, can lie within the gap, and then take the place of a band edge.", "Coordinates of k are in the reciprocal axes of the conventional cell.", "The remaining notes are on the crystal's structure and ground state.", "Tm is calculated as trivalent, with its 4f electrons held in the core, so their moment and levels are left out. Its PAW file is pslibrary's, regenerated with an added f projector that was set by agreement with VASP.", "Tm's empty 4f level may really lie below the conduction band, and narrow the gap.", "r²SCAN+rVV10 puts Cu's and Ag's filled d levels too high, so such a compound's gap is typically 0.6 to 1.1 eV too narrow, and can close.", "The ground state's values with spin–orbit coupling are our DFT code's without it, plus the changes that VASP finds in r²SCAN, since our DFT code can't add it with our PAW files that hold 4f electrons in the core."], "structure": {"cell": {"a": 10.007, "b": 10.013, "c": 4.6}, "sites": [["Ag", "4c", 0.25, 0.25, 0], ["Tm", "2a", 0, 0, 0.2001], ["Y", "2b", 0, 0.5, 0.8027], ["Te", "4d", 0.2003, 0, 0.7132], ["Te", "4e", 0, 0.2951, 0.291]], "relaxed_in": "r²SCAN+rVV10", "starting_structure": "a calculated one from the Open Quantum Materials Database"}, "values": {"electron_mass_mₑ": 0.62, "electron_masses_by_direction_mₑ": {"along c": 0.39, "along b": 0.58, "along a": 1.8}, "electron_density_of_states_mass_mₑ": 1.0, "effective_density_of_conduction_states_at_300_K_per_cm3": 2.5e+19, "conduction_bottom_at": "near k = (0, 0, 0.06)", "distance_to_the_next_conduction_band_eV": 0.09, "hole_mass_mₑ": 0.43, "hole_masses_by_direction_mₑ": {"along c": 0.36, "along b": 0.48, "along a": 0.48}, "hole_density_of_states_mass_mₑ": 0.42, "effective_density_of_valence_states_at_300_K_per_cm3": 6.9e+18, "valence_top_at": "Γ", "distance_to_the_next_valence_band_eV": 0.17}, "ground_state": {"method": "r²SCAN+rVV10", "program": "our DFT code", "energy_above_hull_meV_per_atom": 1, "magnetic_order_without_4f_moments": "none"}, "run_times": {"this_property": ["Our DFT code, r²SCAN+rVV10 single point with band energies, 2 runs (8 atoms, 48 k-points): 13 s (bands at 1 k-point) and 27 s (bands at 47 k-points) on 4 vCPUs (Intel Xeon).", "Our DFT code, r²SCAN+rVV10 single point with band energies, 5 runs (8 atoms, 48 k-points): from 16 s (bands at 218 k-points) to 29 s (bands at 320 k-points) on 16 vCPUs (Intel Xeon), summing to 1.8 min.", "BoltzTraP2, band interpolation and Boltzmann transport (8 atoms, 5 bands, 733 irreducible k-points): 21 s on 4 vCPUs (AMD EPYC).", "Together these used 33 vCPU-minutes."]}}